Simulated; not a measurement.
{"formula": "Ca2LaNi2Pt7", "space_group": "R-3m", "property": "Bader charges", "method": {"name": "r²SCAN, with Bader's analysis of the density", "program": "our DFT code", "known_error": "In our tests on over 100 crystals, our DFT code's and VASP's mean charges of an element differed by 0.01 e in the median, and by about 0.3 e at most, in perchlorates, where our DFT code's match a calculation with all the electrons."}, "notes": ["A Bader charge is not an oxidation state: in a salt it's usually smaller, and in an alloy it also counts how the atoms share the space.", "Our own script averages the atoms' charges, and gives any maximum of the density on a bond between two like atoms of a non-metal or metalloid to those atoms.", "Electrons between the atoms, as in an electride, count as an atom's unless the density has a maximum there.", "The values leave out spin–orbit coupling.", "The remaining notes are on the crystal's structure and ground state.", "r²SCAN can give a metal moments that are too large, or that the real one lacks, and can choose the wrong order."], "values": {"mean_charges_e": {"Ca": 1.42, "La": 1.7, "Ni": 0.15, "Pt": -0.69}, "mean_basin_volumes_Å3": {"Ca": 12.8, "La": 20.0, "Ni": 11.7, "Pt": 20.6}}, "structure": {"cell": {"a": 5.379, "c": 25.519}, "sites": [["Ca", "6c", 0, 0, 0.1425], ["La", "3a", 0, 0, 0], ["Ni", "6c", 0, 0, 0.3329], ["Pt", "3b", 0, 0, 0.5], ["Pt", "18h", 0.1658, 0.8342, 0.2539]], "relaxed_in": "r²SCAN", "starting_structure": "a calculated one from the Open Quantum Materials Database"}, "ground_state": {"method": "r²SCAN", "program": "our DFT code", "energy_above_hull_meV_per_atom": 6, "magnetic_order": "antiferromagnetic"}, "run_times": {"this_property": ["Our DFT code, r²SCAN single point with Bader charges (24 atoms, 256 k-points, spin-polarised): 84 s on 16 vCPUs (AMD EPYC)."]}}